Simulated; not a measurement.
{"formula": "BaV2TeO8", "space_group": "P2_1/c", "property": "point defect", "of": {"defect": "Gd on Te's site"}, "method": {"name": "r²SCAN supercell at one k-point, searched from several starting structures in PBEsol, corrected for its size, and set against HSE06's band edges, with the 4f electrons of Gd held in the core, as many as Gd³⁺ has", "program": "VASP 6.6.1, with our DFT code for the band edges and the permittivity, and pydefect 0.10.1 for the correction", "known_error": "This sort of defect wasn't checked systematically, but donors' levels deeper than 0.1 eV were 0.4 eV from measured ones on average, and anion vacancies' 0.6 eV; any level at which the 4f shell of Gd gains or loses an electron is missing, and so is any charge that needs one; formation energies were 0.5 eV off for Schottky and Frenkel pairs, nearly all in halides, and a like calculation of neutral oxygen vacancies was 0.8 eV off."}, "notes": ["Charges from +1 to −1 were calculated, in a supercell of 96 atoms whose images lie 11.2 Å apart. There, at one mean-value k-point, away from Γ, VASP relaxed nine defect structures with PBEsol, and then, with r²SCAN, the best at each charge that the defect held. A relaxation stops, often at its first step in the second functional, once it is predicted to gain under 4 meV more in the first or 8 meV in the second, and that gain is counted. One that runs out of steps may have up to 50 meV left. The size correction (after Kumagai and Oba) uses a static permittivity of 8 to 21 by axis.", "The 4f electrons of Gd are held in the core, so any band edge, level or trapping that they would bring is left out.", "This Gd has no valence electron left to give once the defect's charge is −1, so at +1 the further holes are on the host's atoms. Only the nearest neighbours are listed, so longer bonds may be left out.", "The remaining notes are on the crystal's structure and ground state.", "In our tests on thirteen oxides of pentavalent V, the gap in r²SCAN was from 13% narrower than the measured one to 30% wider, and more often wider."], "caution": "Some of these results are doubtful; see the notes after them.", "structure": {"cell": {"a": 9.675, "b": 5.625, "c": 14.302, "beta": 111.8}, "sites": [["Ba", "4e", 0.2533, 0.1867, 0.161], ["V", "4e", 0.0185, 0.1508, 0.3649], ["V", "4e", 0.494, 0.1595, 0.4124], ["Te", "4e", 0.2161, 0.6666, 0.4079], ["O", "4e", 0.0674, 0.1277, 0.2662], ["O", "4e", 0.0749, 0.6202, 0.937], ["O", "4e", 0.1043, 0.0994, 0.941], ["O", "4e", 0.1638, 0.6712, 0.1733], ["O", "4e", 0.3457, 0.6126, 0.5439], ["O", "4e", 0.3626, 0.1372, 0.8595], ["O", "4e", 0.3737, 0.543, 0.9543], ["O", "4e", 0.487, -0.0103, 0.6807]], "relaxed_in": "r²SCAN", "starting_structure": "a measured one from the Crystallography Open Database"}, "values": {"stable_charges": null, "transition_levels": null}, "ground_state": {"method": "r²SCAN", "program": "our DFT code", "energy_above_hull_meV_per_atom": 3, "magnetic_order": "none"}, "notes_on_the_results": {"notes": ["The band edges are HSE06's, by our DFT code, 3.9 eV apart. Aligned by the mean electrostatic potential, HSE06's valence-band top lies 0.50 eV below r²SCAN's, and its conduction-band bottom 0.56 eV above r²SCAN's, whose gap is 2.82 eV with the supercell's settings. These values leave out spin–orbit coupling, which hardly changes the ground state's gap. Unless it is said below, a deep level stays put while those edges move, so its depth changes by that edge's shift.", "The defect's levels aren't settled, since the perfect crystal itself may gain by the distortion that the defect sets off.", "What follows is what came out all the same, and none of it is settled. As the Fermi level rises through the gap, the defect's charge goes from +1 to −1. (+1/−1) lies 1.26 eV above the valence-band top and 2.62 eV below the conduction-band bottom. It takes more than one electron at once (negative U), and there the charge 0 lies 0.18 eV higher with its hole self-trapped (and its self-interaction taken out).", "At a charge of −1, it has 8 O at 2.27 to 2.70 Å, where Te had 5 O at 1.91 to 2.48 Å, and lies 0.4 Å off the site. At a charge of +1, it has 8 O at 2.26 to 2.61 Å, where Te had 5 O at 1.91 to 2.48 Å, and lies 0.5 Å off the site, and one O atom has moved 1.1 Å off its site.", "Formation energy, not settled: 0.82 eV with the Fermi level in mid-gap (0.23 eV at the valence-band top and −1.12 eV at the conduction-band bottom), under the conditions of growth that favour the defect most, with chemical potentials, counted from the elements at 0 K, of −8.77 eV for Gd and −0.78 eV for Te, in equilibrium with solid Ba₂V₄Te₃O₁₈, solid GdVO₄ from the Materials Project and solid Ba₂V₂TeO₁₀ (structure by analogy). Where the energy is below zero, the defect would form until it had moved the Fermi level. These energies put the crystal 3 meV per atom above its competing phases of other formulas, which is within the functional's error, so it is taken as level with them, which narrows the chemical potentials' range or fixes them.", "At a charge of 0 the defect can capture an electron from the conduction-band bottom, which frees 2.80 eV. Its luminescence isn't settled, since its levels aren't, so these numbers are only for information. The atoms then move, by 4.3 amu^½ Å in mass-weighted distance, and give 0.96 eV to phonons, so the emission peaks at 1.84 eV. Of that relaxation, 0.29 eV is the correction for the cell's size, mostly for the ions' polarisation beyond it. The motion and its forces are only those within the cell. By the forces that set off that motion, the phonons' mean energy is 70 meV, and so the Huang–Rhys factor is 14. That makes the band 0.61 eV wide at half its height in the cold, and 0.65 eV at 300 K. The two states' parabolas cross 0.89 eV up, which is the classical barrier to capture without light. Any error in HSE06's gap passes into these energies. This capture is at the level (0/−1), 1.08 eV above the valence-band top and 2.80 eV below the conduction-band bottom. That isn't among the levels above, since the state at a charge of 0 misses being stable by 0.18 eV where it comes nearest. In that state the hole traps itself. 26% of its orbital is on one Te, with 41% in all on four O and 6% on one V nearby. The Te's 5 bonds to O, of 1.92 to 2.20 Å, change by between −0.23 and +0.01 Å."]}, "run_times": {"this_property": ["Our DFT code, r²SCAN single point (48 atoms, 12 k-points): 24 s on 4 vCPUs (AMD EPYC).", "Our DFT code, HSE06 single point with band energies (48 atoms, 12 k-points, bands at 1 k-point): 4.2 min on 32 vCPUs (AMD EPYC).", "Our DFT code, r²SCAN single point with band energies (48 atoms, 30 k-points, bands at 4 k-points): 15 s on 16 vCPUs (AMD EPYC).", "Our DFT code, r²SCAN DFPT Γ-point phonons, permittivity and Born charges with their ground state (48 atoms, 24 k-points, further k-points of its own for the field's response): 4.9 min on 16 vCPUs (AMD EPYC).", "pydefect, finite-size charge corrections, 17 runs: 2 to 5 s each on 4 vCPUs (AMD EPYC), summing to 48 s.", "Its runs, timed or not, include those on the perfect crystal, and any on an element, but not those behind its hull of competing phases."]}}